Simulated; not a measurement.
{"what": "the F 1s, O 1s, Ga 2p and In 3d XPS lines at a defect", "defect": "a vacancy of O", "passivant": "H and F", "place": "3.3 Å into the amorphous InGaZnO₄ from interface 1, amorphous InGaZnO₄ under amorphous SiO₂", "stack": "amorphous SiO₂ on amorphous InGaZnO₄", "model": "The clean cell has 245 atoms and is 11.0 × 11.0 Å in the plane. It repeats 14 Å of amorphous InGaZnO₄ and 12 Å of amorphous SiO₂, with no vacuum. The periodic stack has 14 Å of amorphous InGaZnO₄ and 12 Å of amorphous SiO₂, with two abrupt interfaces and no hydrogen. Both glasses were melted and quenched together, with walls to keep their cations from mixing, on the learned potential NEP89, and then annealed on the learned potential PET-MAD, while a restraint kept the layers from polarising along the normal. This one was chosen from 8 that r²SCAN relaxed, by their energies, gaps, built-in fields and odd coordinations. r²SCAN aged it by keeping whichever of 644 local disturbances lowered it, and relaxed its atoms and its period at a fixed area. The disorder of so small a cell leaves a built-in field of about 0.6 V/nm in the amorphous SiO₂, in r²SCAN. It is one model of many possible local structures.", "method": "XPS binding energies by ΔSCF in VASP 6.6.1, with plane waves to 420 eV and PAW potentials, in the screened hybrid HSE06, the meta-GGA r²SCAN and the GGA PBEsol, each self-consistent. A binding energy is the total energy with one core electron taken from one atom, less the ground state's, with the atoms held. The valence electrons relax about the hole. The hole is spherical and has no spin, and the other core electrons are frozen, so there are no multiplets, spin–orbit splittings, satellites or widths. The structures were relaxed beforehand in our DFT code's HSE06. The runs have the one k-point (¼, ¼, ¼). The electron leaves the cell, and the hole's periodic images are removed by this study's own solution of Komsa and Pasquarello's model, with the layers' calculated optical permittivities. That leaves a lone hole at its nearest interface, with the thick layer on each side going on for ever, and with any layer of under 8.5 Å between them as it is. No layer has free carriers. The defect has the lowest form that a search found near its site, from starts that were built by rule or proposed by learned potentials. It's named as it was built, and its bonds show what it became. Only a few of the added and near atoms have a hole. Most near ones were picked for a bond to an added atom or for the largest change of their potential in our DFT code, so they aren't typical. Each charge has the spin that a search for lower electronic states found in our DFT code, and keeps it with the hole. Of the charges that stayed at the defect, those given are up to three that HSE06 has lowest as the Fermi level crosses the upper half of the gap of amorphous InGaZnO₄, with the one at its top, and the neutral one of a bare O vacancy. None under −4 was tried, and those over +4 only for some impurities and added protons. The defect's own images are removed by that model too, with static permittivities, and its cell is lined up with the clean stack at the far atoms. The PAW files are F, Ga_d, H, In_d, O, Si_GW and Zn. VASP's warning from BRMIX comes once, as a charged cell's run starts from neutral atoms' densities, and is harmless there. Where mixing didn't settle, a run went on by direct minimisation, and any error from FEXCP is that first try's.", "known_errors": "Against measurements, this study's HSE06 values (r²SCAN's at metals) were off on average by 0.32 eV (28.4%) in 55 shifts of atoms at interfaces or defects (with the right sign in 50 of the 51 of 0.3 eV or more), 0.33 eV (12.1%) in 16 shifts between layers (with the right sign in 16 of the 16 of 0.3 eV or more) and 0.42 eV (42% of a typical shift of 1 eV) in 38 lines counted from another element's or from a metal's Fermi level. Our marks are 25% with nine right signs in ten for each of the first two groups, and 0.5 eV for the third. By those, the first misses. Without GeO₂'s values, whose miss led us to change Ge's PAW file, the first group was 0.29 eV (26.6%) off, and the first misses. 49 more measured values have no calculated one. A measured peak's assignment to a bonding is itself often inferred, and some were measured on another shell, as Ga's and Ge's 3d. Of the shifts in the first two groups, O's 12 were 0.50 eV (32.1%) off; Ga's 6 were 0.39 eV (55%) off, too small; In's 2 were 0.20 eV (41%) off, too small. As a test of the frozen core, HSE06's shifts between gas molecules were set against all-electron ΔSCF in PySCF: F 1s was, on average over 9 shifts, 0.05 eV (3%) off, mostly too large; O 1s was, on average over 15 shifts, 0.02 eV (1%) off; Ga 2p was, on average over 2 shifts, 0.08 eV (5%) too large; In 3d was, in one shift, within 0.01 eV (1%). In r²SCAN, a cell of twice the area moved six shifts in three clean stacks by up to 0.04 eV (4% of a shift of 1 eV), and a 4 × 4 mesh of k-points by up to 0.01. A shift between two layers includes this model's interface dipole. Its error can only be judged from the band offsets, which have the functional's own error too. In our DFT code's HSE06 its barrier for holes from amorphous InGaZnO₄ into amorphous SiO₂, as a mean over its interfaces, is 0.81 eV (51%) under one laboratory's measurement. Over this study's defects the size checks average 0.02, 0.03 and 0.07 eV at charges 0, ±1 and ±2 (about 9, 3 and 6% of the initial-state changes), though far-reaching forms have none. At ±3 and ±4, where few have one, the correction for the defect's images averages 0.4 eV (25%). No higher charge has one, so those are the least sure. ", "notes": ["With the defect in charge +2, 9 bonds beyond the defect's own atoms have formed or broken, so the changes include a rearrangement of the stack."], "conventions": "A shift is positive where the binding energy is higher, and counts from a layer's mean line in the clean stack: O 1s, Ga 2p and In 3d from that of the amorphous InGaZnO₄. A mean line is that of the layer's regular inner atoms, with their mean initial state and the mean screening of up to three of them. A shift's initial-state part is that of the core's Kohn–Sham level in the ground state, and its final-state part is the rest, which comes from how the hole is screened. Each binding energy is calculated as a difference from the same line in a gas, and put on an absolute scale by the measured F 1s at 694.23 eV in HF (as given in Huang, J. Chem. Theory Comput., 20, 7990, 2024) and O 1s at 539.9 eV in H₂O (as given in Huang, J. Chem. Theory Comput., 20, 7990, 2024). A shift uses no measured value. The valence edge of amorphous InGaZnO₄ is its bulk's, at the layer's middle in the clean stack, in each functional's own bands, and a crystal's includes spin–orbit coupling. Its distance from this cell's last filled level is our DFT code's, with r²SCAN's for PBEsol. A measurement from the Fermi level is higher by that level's height over the edge. An IAO charge is an atom's charge in our DFT code's intrinsic atomic orbitals, in HSE06, without the hole. Atoms keep their numbers in the clean stack. A depth counts from the plane that divides two layers, which an interface's own atoms can lie on either side of. Interface 1 is amorphous InGaZnO₄ under amorphous SiO₂. Interface 2 is amorphous InGaZnO₄ over amorphous SiO₂. Added atoms follow the last. A change is an atom's binding energy with the defect, less its own in the clean stack. Places in Å count from the defect's centre, with z across the layers.", "mean_lines_of_the_clean_stack": [{"line": "In 3d", "layer": "amorphous InGaZnO₄", "inner_atoms": 8, "of_which_a_hole_counts_in_the_mean": 3, "shift_eV": "the zero", "In 3d binding energy from the valence edge of amorphous InGaZnO₄, less that of gaseous InCl₃ from the vacuum, eV": {"HSE06": -11.27, "r²SCAN": -10.46, "PBEsol": -10.17}, "standard_deviation_of_their_initial_state_shifts_in_PBEsol_eV": 0.14, "slope_of_the_layer's_initial_state_shifts_along_z_in_PBEsol_eV_per_nm": -0.1, "part of the line that is screening by the other layers, in the continuum model, eV": 0.06}, {"line": "Ga 2p", "layer": "amorphous InGaZnO₄", "inner_atoms": 13, "of_which_a_hole_counts_in_the_mean": 3, "shift_eV": "the zero", "Ga 2p binding energy from the valence edge of amorphous InGaZnO₄, less that of gaseous GaCl₃ from the vacuum, eV": {"HSE06": -11.17, "r²SCAN": -10.38, "PBEsol": -10.08}, "standard_deviation_of_their_initial_state_shifts_in_PBEsol_eV": 0.16, "slope_of_the_layer's_initial_state_shifts_along_z_in_PBEsol_eV_per_nm": -0.1, "part of the line that is screening by the other layers, in the continuum model, eV": 0.05}, {"line": "O 1s", "layer": "amorphous InGaZnO₄", "inner_atoms": 48, "of_which_a_hole_counts_in_the_mean": 3, "shift_eV": "the zero", "O 1s binding energy from the valence edge of amorphous InGaZnO₄, eV": {"HSE06": 527.8, "r²SCAN": 528.65, "PBEsol": 529.04}, "standard_deviation_of_their_initial_state_shifts_in_PBEsol_eV": 0.29, "slope_of_the_layer's_initial_state_shifts_along_z_in_PBEsol_eV_per_nm": -0.1, "part of the line that is screening by the other layers, in the continuum model, eV": 0.04}, {"line": "O 1s", "layer": "amorphous SiO₂", "inner_atoms": 37, "of_which_a_hole_counts_in_the_mean": 3, "shift_eV": {"HSE06": 1.6, "r²SCAN": 1.64, "PBEsol": 1.53}, "O 1s binding energy from the valence edge of amorphous InGaZnO₄, eV": {"HSE06": 529.41, "r²SCAN": 530.29, "PBEsol": 530.57}, "standard_deviation_of_their_initial_state_shifts_in_PBEsol_eV": 0.22, "slope_of_the_layer's_initial_state_shifts_along_z_in_PBEsol_eV_per_nm": 0.53, "part of the line that is screening by the other layers, in the continuum model, eV": -0.09}], "the_same_atoms_in_the_clean_stack": [{"atom": "O196", "place": "1.8 Å into the amorphous InGaZnO₄ from interface 1", "bonds_angstrom": {"Ga18": 1.837, "In28": 2.155, "In26": 2.161}, "bond_angles_degrees": [103, 115, 133], "iao_charge": -0.86, "O 1s shift, eV": {"HSE06": -0.37, "r²SCAN": -0.37, "PBEsol": -0.34}, "parts_of_PBEsol's_shift_eV": {"initial_state": -0.48, "final_state": 0.14}}, {"atom": "Ga11", "place": "2.5 Å into the amorphous InGaZnO₄ from interface 1", "bonds_angstrom": {"O61": 1.853, "O178": 1.897, "O65": 1.903, "O176": 2.045, "O205": 2.074}, "iao_charge": 1.05, "Ga 2p shift, eV": {"HSE06": 0.18, "r²SCAN": 0.16, "PBEsol": 0.16}, "parts_of_PBEsol's_shift_eV": {"initial_state": 0.08, "final_state": 0.08}}, {"atom": "In24", "place": "4.4 Å into the amorphous InGaZnO₄ from interface 1", "bonds_angstrom": {"O108": 2.156, "O205": 2.17, "O114": 2.171, "O209": 2.173, "O208": 2.181, "O178": 2.192}, "iao_charge": 1.21, "In 3d shift, eV": {"HSE06": -0.13, "r²SCAN": -0.12, "PBEsol": -0.09}, "parts_of_PBEsol's_shift_eV": {"initial_state": -0.09, "final_state": 0.0}}], "with_the_defect": [{"charge": "+2", "net_spin_moment_mu_B": 0, "Fermi levels at which our DFT code's HSE06 has it lowest of the charges that stayed at the defect, in eV over the valence edge of amorphous InGaZnO₄ where that layer comes nearest, in a gap of 2.62 eV": [0.0, 2.62], "place": "2.9 Å into the amorphous InGaZnO₄ from interface 1", "new_bonds_angstrom": {"Ga9–O231": 2.12, "Ga11–F247": 1.97, "Ga18–O188": 1.9, "In24–F247": 2.21, "In26–O202": 2.26, "In28–O212": 2.28, "In37–O130": 2.13, "Zn41–O196": 2.11, "Zn41–F247": 2.14, "Zn49–O61": 2.11, "O196–H246": 0.97}, "broken_bonds_angstrom": {"Ga18–O196": 3.24, "In28–O223": 2.9, "In30–O202": 3.03, "In36–O130": 2.87}, "atoms_with_a_hole": [{"atom": "F247", "which": "added", "place": "3.0 Å into the amorphous InGaZnO₄ from interface 1", "bonds_angstrom": {"Ga11": 1.966, "Zn41": 2.139, "In24": 2.211}, "bond_angles_degrees": [104, 128, 128], "iao_charge": -0.55, "F 1s binding energy from the valence edge of amorphous InGaZnO₄, eV": {"HSE06": 683.2, "r²SCAN": 684.08, "PBEsol": 684.15}}, {"atom": "O196", "which": "bonded to the added H", "place": "2.0 Å into the amorphous InGaZnO₄ from interface 1", "bonds_angstrom": {"H246": 0.968, "Zn41": 2.107, "In28": 2.198, "In26": 2.425}, "iao_charge": -0.88, "O 1s shift, eV": {"HSE06": 1.63, "r²SCAN": 1.6, "PBEsol": 1.37}, "parts_of_PBEsol's_shift_eV": {"initial_state": 0.71, "final_state": 0.66}, "change_eV": {"HSE06": 2.0, "r²SCAN": 1.96, "PBEsol": 1.71}, "parts_of_PBEsol's_change_eV": {"initial_state": 1.19, "final_state": 0.52}}, {"atom": "Ga11", "which": "bonded to the added F", "place": "2.4 Å into the amorphous InGaZnO₄ from interface 1", "bonds_angstrom": {"O61": 1.86, "O65": 1.871, "F247": 1.966, "O176": 1.967, "O205": 2.015}, "iao_charge": 1.12, "Ga 2p shift, eV": {"HSE06": 1.11, "r²SCAN": 1.04, "PBEsol": 0.93}, "parts_of_PBEsol's_shift_eV": {"initial_state": 0.8, "final_state": 0.13}, "change_eV": {"HSE06": 0.93, "r²SCAN": 0.88, "PBEsol": 0.77}, "parts_of_PBEsol's_change_eV": {"initial_state": 0.72, "final_state": 0.05}}, {"atom": "In24", "which": "bonded to the added F", "place": "4.4 Å into the amorphous InGaZnO₄ from interface 1", "bonds_angstrom": {"O114": 2.089, "O208": 2.129, "O108": 2.149, "O205": 2.169, "O209": 2.174, "F247": 2.211}, "iao_charge": 1.24, "In 3d shift, eV": {"HSE06": 0.47, "r²SCAN": 0.44, "PBEsol": 0.4}, "parts_of_PBEsol's_shift_eV": {"initial_state": 0.39, "final_state": 0.01}, "change_eV": {"HSE06": 0.6, "r²SCAN": 0.55, "PBEsol": 0.48}, "parts_of_PBEsol's_change_eV": {"initial_state": 0.48, "final_state": 0.0}}], "near_atoms_angstrom": {"Zn41": [-0.12, -0.49, 0.75], "F247": [0.66, 1.32, -0.07], "O226": [1.03, -1.24, -0.65], "O85": [-1.89, 0.48, 0.42], "O196": [-0.84, -2.47, 0.9], "O73": [-1.7, -1.09, -2.08], "H246": [-1.7, -2.42, 0.45], "Zn49": [2.77, -0.42, -1.25], "In24": [-0.28, 2.66, -1.56], "Ga11": [2.29, 2.29, 0.45], "O176": [2.13, 1.28, 2.13], "Si147": [0.69, 1.23, 3.01], "Zn53": [-2.89, -0.68, 1.67], "O66": [-0.18, 2.55, 2.57], "O209": [-0.99, 3.65, 0.24], "O205": [1.84, 3.06, -1.35], "O61": [3.61, 1.34, -0.46], "O83": [-3.64, -2.06, 0.44], "In28": [-0.74, -2.92, 3.05], "O207": [-2.61, -1.91, 3.13], "Ga18": [-3.73, -3.88, 0.5]}, "PBEsol's initial-state changes of the near atoms' lines, with no hole, eV": {"Zn41 2p": 0.17, "O226 1s": 0.5, "O85 1s": 0.38, "O196 1s": 1.19, "O73 1s": 0.39, "Zn49 2p": 0.28, "In24 3d": 0.48, "Ga11 2p": 0.72, "O176 1s": 0.6, "Si147 2p": 0.12, "Zn53 2p": 0.6, "O66 1s": 0.48, "O209 1s": 0.34, "O205 1s": 0.74, "O61 1s": 0.9, "O83 1s": 0.57, "In28 3d": 0.49, "O207 1s": 0.56, "Ga18 2p": 0.64}}], "agreement_of_the_functionals_on_the_changes": {"margin": 0.1, "all methods": {"on_each_atom's_sign": {"agree": 3, "disagree": 0}, "on_each_pair's_order": {"agree": 3, "disagree": 0}}, "r²SCAN against HSE06": {"on_each_atom's_sign": {"agree": 3, "disagree": 0}, "on_each_pair's_order": {"agree": 3, "disagree": 0}, "mean_difference": -0.0467, "mean_absolute_difference_as_percent_of_the_mean_size": 4.0, "mean_absolute_difference_in_changes_between_atoms_as_percent_of_their_mean_size": 0.7}, "PBEsol against HSE06": {"on_each_atom's_sign": {"agree": 3, "disagree": 0}, "on_each_pair's_order": {"agree": 3, "disagree": 0}, "mean_difference": -0.19, "mean_absolute_difference_as_percent_of_the_mean_size": 16.1, "mean_absolute_difference_in_changes_between_atoms_as_percent_of_their_mean_size": 12.1}}, "median minutes for one hole on 32 CPUs, with each functional starting from the last one's orbitals": {"PBEsol": 8.9, "r²SCAN": 7.4, "HSE06": 69.7}, "run_times": ["single points of the ground state in VASP, in PBEsol, then r²SCAN, then HSE06, 2 runs (245 to 246 atoms): 4,713 to 6,381 s each on 32 vCPUs (Intel Xeon).", "single points with a core hole in VASP, in PBEsol, then r²SCAN, then HSE06, 19 runs (245 to 246 atoms): 3,908 to 8,975 s each on 32 vCPUs (AMD EPYC, Intel Xeon)."]}